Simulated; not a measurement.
{"formula": "C2H6CuISe", "space_group": "P2_1/c", "property": "electric field gradients and quadrupole couplings", "method": {"name": "r²SCAN+rVV10", "program": "dft", "known_error": "In our tests on 74 crystals, 83 quadrupole couplings of various elements lay typically 10% from the measured ones, and within 25% four times in five, though small ones can be far off."}, "notes": ["The gradients are for atoms at rest. Vzz is the tensor's principal value of largest size. A coupling is the size of eQVzz/h, for the isotope's tabulated quadrupole moment Q (Stone, IAEA, INDC(NDS)-0833, 2021). A site's number counts its element's sites in the structure's order.", "Spin–orbit coupling is left out, which can move the gradients at and beside I. In our tests it moved some heavy elements' by next to nothing, and Bi's in Bi₂Se₃ by over half.", "Our tests had no ²H. Where water or a CH₃, NH₃ or NH₄ group turns, a measured coupling is an average, and can be far smaller.", "The remaining notes are on the crystal's structure and ground state.", "r²SCAN binds monovalent Cu in halides too weakly against divalent Cu and the metal, by 0.3 to 0.5 eV for each Cu atom in our tests against measurement. So it makes the real CuCl, CuBr and CuI unstable, and halides with less Cu too stable.", "r²SCAN+rVV10 puts Cu's and Ag's filled d levels too high, so such a compound's gap is typically 0.6 to 1.1 eV too narrow, and can close."], "caution": "Some of these results are doubtful; see the notes after them.", "values": {"sites": {"Cu": {"Vzz_1e21_V_per_m2": -1.47, "asymmetry": 0.96, "Vzz_axis": "at 44° to its shortest bond (to Se)", "isotope": "63Cu", "quadrupole_coupling_size_MHz": 7.81, "highest_NQR_line_MHz": 4.46}, "C1": {"Vzz_1e21_V_per_m2": 3.01, "asymmetry": 0.1}, "C2": {"Vzz_1e21_V_per_m2": 3.11, "asymmetry": 0.02}, "H1": {"Vzz_1e21_V_per_m2": 2.85, "asymmetry": 0.03, "isotope": "2H", "quadrupole_coupling_size_MHz": 0.197, "highest_NQR_line_MHz": 0.149}, "H2": {"Vzz_1e21_V_per_m2": 2.8, "asymmetry": 0.02, "isotope": "2H", "quadrupole_coupling_size_MHz": 0.193, "highest_NQR_line_MHz": 0.146}, "H3": {"Vzz_1e21_V_per_m2": 2.78, "asymmetry": 0.03, "isotope": "2H", "quadrupole_coupling_size_MHz": 0.192, "highest_NQR_line_MHz": 0.146}, "H4": {"Vzz_1e21_V_per_m2": 2.78, "asymmetry": 0.03, "isotope": "2H", "quadrupole_coupling_size_MHz": 0.192, "highest_NQR_line_MHz": 0.146}, "H5": {"Vzz_1e21_V_per_m2": 2.77, "asymmetry": 0.02, "isotope": "2H", "quadrupole_coupling_size_MHz": 0.191, "highest_NQR_line_MHz": 0.144}, "H6": {"Vzz_1e21_V_per_m2": 2.77, "asymmetry": 0.03, "isotope": "2H", "quadrupole_coupling_size_MHz": 0.191, "highest_NQR_line_MHz": 0.145}, "Se": {"Vzz_1e21_V_per_m2": -38.0, "asymmetry": 0.6}, "I": {"Vzz_1e21_V_per_m2": 28.9, "asymmetry": 0.71, "isotope": "127I", "quadrupole_coupling_size_MHz": 480, "highest_NQR_line_MHz": 133}}}, "structure": {"cell": {"a": 7.594, "b": 7.024, "c": 10.885, "beta": 91.45}, "sites": [["Cu", "4e", 0.0037, 0.0457, 0.3814], ["C", "4e", 0.212, 0.6233, 0.381], ["C", "4e", 0.3543, 0.638, 0.6958], ["H", "4e", 0.1003, 0.5787, 0.4345], ["H", "4e", 0.2741, 0.5012, 0.3384], ["H", "4e", 0.3049, 0.7058, 0.4371], ["H", "4e", 0.337, 0.5271, 0.6268], ["H", "4e", 0.4171, 0.7363, 0.1581], ["H", "4e", 0.4266, 0.5834, 0.7761], ["Se", "4e", 0.1208, 0.7095, 0.7514], ["I", "4e", 0.2606, 0.1426, 0.5281]], "relaxed_in": "r²SCAN+rVV10", "starting_structure": "a calculated one from the Materials Project"}, "ground_state": {"method": "r²SCAN+rVV10", "program": "dft", "energy_above_hull_meV_per_atom": 60, "magnetic_order": "none"}, "notes_on_the_results": {"notes": ["By Löwdin's projections, Cu's d orbitals hold 9.87 electrons, and dxy + dx²−y² − (dxz + dyz)/2 − dz² is 0.00, with z along the axis of Vzz. These counts move charge from anions to cations, so they compare only between sites with like neighbours, and to about 0.03 electron. A positive imbalance makes Vzz more positive, but uneven p orbitals, which aren't counted, often outweigh it.", "Where the asymmetry is near 1, Vzz's sign and axis say little."]}, "run_times": {"this_property": ["r²SCAN+rVV10 single point with electric field gradients (44 atoms, 72 k-points): 25 s on 16 vCPUs (AMD EPYC).", "r²SCAN+rVV10 single point (44 atoms, 72 k-points): 39 s on 16 vCPUs (AMD EPYC).", "Together these used 17 vCPU-minutes."]}}